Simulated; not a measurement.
{"fragment": "CF4", "formula": "CF4", "face": "Rh(211)", "about": "Part of a network of reactions for the thermal atomic layer deposition of Rh on itself. The slab was cut from the crystal at rev-vdW-DF2's lattice (a = 3.811 Å), and is 8.4 Å thick, with its lowest 50% of atoms held. It has (111) terraces three atoms wide, between (100) steps. In rev-vdW-DF2's tests of this slab with Cl, CO and an adatom, a finer k-mesh than the energies' moved an energy of adsorption by up to 0.02 eV (1.3%), a wider cell (where the site was the same) by 0.006 eV (0.4%), and more held layers by 0.03 eV (1.7%), where the percentages are of those energies' mean size. The clean slab has no moment in rev-vdW-DF2, but r²SCAN+rVV10 has a magnetic state that is 2 meV an atom lower, which isn't used.", "method": "Plane-wave PAW DFT. rev-vdW-DF2 made the structures and vibrations, from starts that learned potentials proposed, and r²SCAN+rVV10, optB88-vdW and RPBE are single points on those structures. optB88-vdW is close kin to rev-vdW-DF2, so their agreement shows little, and RPBE has no dispersion, so it binds large fragments too weakly. A star marks what is adsorbed. Each fragment is alone in its cell on a clean face, where a film that grows is crowded and rough. Energies are electronic, with no zero-point energy unless they say so. The slab is Rh72, with its lowest 36 atoms held, in a cell of 1.07 nm² by 27.5 Å, with a dipole correction. Its k-mesh is 2×2 shifted for structures and 3×3 for energies, which are extrapolated from a Gaussian smearing of 0.2 eV. Each energy had a search for lower electronic states. rev-vdW-DF2's also tested for a magnet, and the other methods have spin only where it found one. Free molecules and solids were relaxed in rev-vdW-DF2 too, in cells and meshes of their own, and each method has one cutoff for them and the slab. Atoms count as bonded within 1.22 times the sum of their covalent radii plus 0.1 Å, and hollows of different stacking aren't told apart. Wavenumbers are with the slab held still, so by the reduced mass the stretch of a bond to one of its atoms is too low, by up to about half where that atom is much the lighter.", "search": "The learned potential PET-MAD relaxed 112 starts, which were made by docking it at random sites. It then tried 96 changes to the lowest. Another learned potential relaxed 144 more starts. DFT relaxed 5 of the proposed structures.", "known_errors": ["Against 9 binding energies of H, O and small molecules on Ru, Rh and Ir, derived from measurements, the mean absolute error was 0.33 eV (29% of the mean size) in rev-vdW-DF2, 0.49 (43%) in r²SCAN+rVV10, 0.33 (29%) in optB88-vdW and 0.29 (25%) in RPBE. In rev-vdW-DF2, all of them were too strong. RPBE's error is mostly that of NH₃ and two alkanes, which it binds too weakly or not at all. In rev-vdW-DF2, 7 differences between them of over 0.2 eV (0.61 on average) were 25% off, and 100% had the right sign. So rev-vdW-DF2 missed our pass mark (0.2 eV and 25%, with differences under 50% off and 85% right in sign). Trends between faces are barely tested. No measured case had a halogen, a precursor or a large ligand, or was on Mo or a compound.", "A random 75 early fragments were searched again, about three times as hard and from another seed. In rev-vdW-DF2 that found a state over 0.1 eV lower (3% of a mean formation energy) in 6 of them, by at most 0.8 eV. The larger ones among them had had about 50 to 65 starts on PET-MAD, where later ones have 112."], "first_starts_that_became_something_else_on_PET-MAD": {"CF3* + F*": 1}, "adsorption_energy_eV": {"reaction": "CF4(g) → CF4*", "rev-vdW-DF2": -0.18, "r²SCAN+rVV10": -0.28, "optB88-vdW": -0.26, "RPBE": 0.09, "range": "0.37 eV, 183% of their mean size (0.10 eV without RPBE)", "signs": "differ, but only by RPBE's"}, "formation_energy_eV": {"reaction": "4 HF(g) + CH4(g) → CF4* + 4 H2(g)", "rev-vdW-DF2": 2.33, "r²SCAN+rVV10": 2.25, "optB88-vdW": 2.2, "RPBE": 3.06, "range": "0.86 eV, 35% of their mean size (0.13 eV without RPBE)", "signs": "agree"}, "desorption": {"about": "Whole, by detailed balance with an ideal gas, assuming that every collision sticks with no barrier, on 15 sites a nm². It may react sooner. The adsorbate's atoms vibrate harmonically on a rigid slab, with imaginary modes and those under 50 cm⁻¹ raised to that, which understates the entropy of what is loosely bound.", "°C": [200, 300, 400], "rev-vdW-DF2_zero_point_change_on_adsorbing_eV": 0.02, "free_energy_of_adsorption_at_10_Pa_eV": {"rev-vdW-DF2": [0.87, 1.07, 1.27], "r²SCAN+rVV10": [0.77, 0.97, 1.17], "optB88-vdW": [0.79, 0.99, 1.19]}, "log10_rate_constant_per_s": {"rev-vdW-DF2": [13.2, 13.3, 13.3], "r²SCAN+rVV10": [12.1, 12.4, 12.6], "optB88-vdW": [12.3, 12.6, 12.8], "range": [1.1, 0.9, 0.7]}, "unbound_at_this_structure_or_too_weakly_bound_for_a_rate_in": ["RPBE"]}, "in_rev-vdW-DF2": {"bonded": "no bond to the slab", "bonds_to_the_slab_Å": "none, and the nearest contact is 3.25 Å", "own_bonds_Å": {"F1–C2": 1.33, "C2–F3": 1.34, "C2–F4": 1.33, "C2–F5": 1.33}, "bader_charge_e": -0.05, "bader_charges_e": {"F1": -0.61, "C2": 2.46, "F3": -0.63, "F4": -0.63, "F5": -0.63}, "work_function_eV": {"clean": 5.15, "with_it": 5.08}, "largest_move_of_a_slab_atom_Å": 0.0, "wavenumbers_cm-1": "4 11 16 29 34 36 410 411 595 596 596 863 1154 1175 1186", "poses_and_their_eV_above_it_on_the_structures_mesh": [["no bond to the slab", 0.0], ["no bond to the slab", 0.02]], "structure_Å": "F1 0.00 0.00 4.42; C2 -0.19 -0.22 3.12; F3 -1.04 -1.24 2.96; F4 -0.70 0.88 2.55; F5 0.98 -0.52 2.54"}, "run_times": ["a search for a fragment's poses with the learned potential PET-MAD (77 atoms): 402 s on 16 vCPUs (AMD EPYC).", "relaxations with a learned potential, and not DFT (77 atoms): 26 s on one shared H100.", "rev-vdW-DF2 relaxation of a slab, 6 runs (72 to 77 atoms): 34 to 947 s each on 16 vCPUs (AMD EPYC, Intel Xeon).", "rev-vdW-DF2 single point on a slab, with a search for lower electronic states, 3 runs (72 to 77 atoms): 21 to 413 s each on 16 vCPUs (AMD EPYC).", "r²SCAN+rVV10 single point on a slab, with a search for lower electronic states, 2 runs (72 to 77 atoms): 139 to 162 s each on 16 vCPUs (AMD EPYC).", "optB88-vdW single point on a slab, with a search for lower electronic states, 2 runs (72 to 77 atoms): 38 to 54 s each on 16 vCPUs (AMD EPYC).", "RPBE single point on a slab, with a search for lower electronic states, 2 runs (72 to 77 atoms): 29 to 125 s each on 16 vCPUs (AMD EPYC, Intel Xeon).", "rev-vdW-DF2 force constants of an adsorbate by finite differences in the DFT code (77 atoms): 1,688 s on 16 vCPUs (Intel Xeon)."]}